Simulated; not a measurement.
{"material": "amorphous C₇₃H₂₇ at 2.521 g/cm³", "family": "covalent amorphous films", "design": {"base": "C", "second": "H", "second_percent": 27, "third": null, "third_percent": 0, "fourth": null, "fourth_percent": 0, "packing": 88}, "nominal_atomic_percent": {"C": 73.0, "H": 27.0}, "method": "One cell of this glass, which learned potentials quenched from the melt and DFT then relaxed. One cell's values scatter about the glass's. Springs hindered gas molecules from forming while it was hot, and where there is Si they also hinder any O from bonding to C or H. The density is an input. So fast a quench leaves far more dangling bonds than a real film has, and the composition may really crystallise or unmix. VASP then calculated the cells in r²SCAN+rVV10 at one k-point, without spin. A learned potential proposes how the ions follow a strain or a field, and directions in which it slides are pinned. That can leave one cell's modulus a fifth too high. The moduli are Voigt's averages, an upper bound. Neighbours are counted within 0.4 Å of the sum of their covalent radii but not across four-membered rings, and their means are over the atoms other than hydrogen. The mean bond length averages each kind of bond's median, and leaves out bonds to hydrogen. The formation energy is from the elements' crystals and molecules, with no correction. The electrons' responses are plain r²SCAN's. The spectrum is of independent electrons on a finer mesh, with the empty bands raised by HSE06's shift. The index is at 633 nm, from ε∞ in a finite field, with that spectrum's dispersion.", "check_against_measurements": {"summary": "Against measurements on deposited films, at their measured densities, this method's mean error, and its root-mean-square error in a change, were: Young's modulus 15% high and 31% (9 cases, and 4 with no value); index 31% high and 76% (10 cases, and 7 with no value); dielectric constant κ 4% low and 23% (13 cases, and 1 with no value). Over amorphous materials of all sorts, they were 1% high and 2% for 50 bond lengths, and 1% high and 13% for 53 coordination numbers. The index did no better than predicting no change. No formation energy or thermal conductivity was compared.", "properties": {"Young's modulus": {"bar": "missed, with an error in a change of 31%, against a bar of 22% and 143% for predicting no change", "least_change_taken_as_resolved": "37%"}, "dielectric constant κ": {"bar": "missed, with an error in a change of 23%, against a bar of 15% and 40% for predicting no change", "least_change_taken_as_resolved": "27%"}, "mean bond length": {"bar": "missed, with an error in a change of 2.7% among films, against a bar of 2% and 22% for predicting no change", "least_change_taken_as_resolved": "4%"}, "mean coordination number": {"bar": "missed, with an error in a change of 13% (15% among films), against a bar of 10% and 69% for predicting no change", "least_change_taken_as_resolved": "17%"}}, "failed": {"refractive index": "an error in a change of 76%, against a bar of 3.5% and 18% for predicting no change"}}, "atoms_in_the_cell": {"C": 91, "H": 34}, "density_g_per_cm3": 2.521, "mean_coordination": 3.56, "mean_bond_length_angstrom": 1.49, "formation_energy_ev_per_atom": 0.398, "pressure_gpa": 18.12, "hse06_gap_between_levels_at_gamma_ev": 0.35, "failures": ["It gave no response to a field. Its gap in r²SCAN is under 0.25 eV, which is too narrow for a finite field.", "It gave no elastic constants. The learned potential, which proposes the ions' moves, kept sliding into other minima."], "structure_from_the_learned_potential": {"cubic_cell_side_angstrom": 9.055, "positions_angstrom": {"C": [[5.587, 2.66, 7.371], [0.04, 6.998, 7.804], [3.666, 5.552, 6.046], [1.399, 5.122, 0.778], [7.277, 3.251, 5.472], [4.618, 5.719, 4.9], [7.885, 8.726, 1.757], [1.189, 4.878, 7.469], [6.261, 3.745, 8.131], [2.402, 8.506, 1.664], [3.979, 5.847, 3.646], [2.963, 2.561, 3.026], [4.643, 6.632, 0.372], [2.971, 6.785, 3.206], [3.539, 1.651, 2.269], [6.76, 8.824, 4.369], [7.694, 6.759, 5.305], [8.464, 0.762, 1.003], [4.761, 7.96, 9.002], [5.883, 4.247, 2.78], [6.66, 1.183, 4.326], [8.576, 6.307, 4.368], [1.39, 0.264, 2.363], [1.385, 6.346, 7.75], [4.566, 6.697, 6.073], [4.944, 3.035, 6.096], [6.699, 5.027, 3.661], [3.789, 2.744, 5.486], [8.882, 1.311, 5.476], [7.575, 1.963, 5.162], [5.857, 8.66, 0.296], [7.624, 8.193, 5.226], [8.885, 8.812, 5.716], [5.627, 1.732, 3.565], [6.851, 5.769, 5.928], [7.471, 4.185, 7.808], [5.789, 7.979, 3.592], [5.98, 1.073, 0.224], [5.761, 4.242, 0.367], [0.651, 1.09, 1.422], [4.883, 1.777, 8.326], [3.749, 3.211, 4.072], [0.666, 4.355, 8.795], [1.561, 7.551, 0.826], [7.09, 6.691, 0.303], [8.879, 8.397, 7.272], [6.654, 4.036, 1.529], [5.834, 6.381, 6.848], [0.812, 8.311, 4.645], [8.302, 4.797, 8.883], [0.946, 2.879, 8.857], [2.972, 0.271, 0.564], [8.2, 6.32, 8.634], [0.591, 2.829, 3.412], [3.714, 8.852, 8.631], [2.944, 1.691, 0.858], [8.708, 4.997, 2.346], [7.472, 1.468, 0.094], [1.073, 0.335, 3.742], [4.06, 0.739, 7.568], [1.504, 2.222, 1.057], [4.62, 5.263, 2.48], [3.966, 8.037, 5.947], [5.885, 3.604, 5.123], [4.677, 0.96, 2.834], [6.836, 7.906, 1.143], [1.029, 5.408, 2.247], [1.547, 6.446, 3.126], [5.914, 5.835, 0.482], [3.826, 2.596, 9.04], [8.021, 5.33, 3.502], [0.335, 4.475, 6.278], [2.061, 6.308, 0.15], [6.109, 7.319, 2.308], [2.681, 2.061, 5.998], [1.731, 3.059, 2.355], [7.876, 4.332, 6.394], [5.984, 5.095, 4.923], [3.604, 4.744, 1.445], [5.305, 3.158, 3.765], [4.445, 3.628, 0.844], [2.763, 1.197, 6.99], [3.475, 5.776, 0.251], [7.913, 4.511, 1.289], [0.684, 7.033, 4.047], [4.605, 8.642, 2.963], [4.822, 0.102, 6.449], [3.385, 7.951, 2.631], [0.603, 1.544, 4.198], [2.149, 4.409, 1.816], [5.331, 6.31, 1.764]], "H": [[7.865, 8.66, 7.564], [8.598, 8.108, 2.287], [0.236, 1.798, 6.363], [5.746, 1.415, 1.235], [0.461, 0.048, 7.808], [7.532, 2.506, 0.349], [2.02, 6.867, 7.051], [0.615, 3.657, 4.108], [3.847, 4.749, 6.728], [4.782, 3.019, 1.666], [2.15, 4.405, 7.306], [3.607, 8.225, 4.943], [0.689, 3.495, 5.998], [0.652, 7.288, 1.336], [1.778, 2.18, 5.437], [1.891, 0.673, 7.335], [3.596, 5.163, 8.414], [7.768, 1.381, 8.106], [0.613, 5.117, 5.449], [3.368, 4.256, 4.066], [2.657, 5.699, 5.697], [4.981, 0.823, 5.668], [5.538, 5.642, 7.564], [1.647, 2.679, 8.065], [8.67, 2.885, 2.926], [7.389, 0.204, 2.563], [5.475, 7.224, 4.272], [6.236, 7.224, 7.373], [5.804, 8.841, 6.776], [3.251, 3.052, 8.244], [6.413, 2.044, 7.01], [0.078, 2.342, 8.539], [1.2, 8.213, 0.054], [3.054, 8.038, 6.541]]}}, "structure_relaxed_by_dft": {"cubic_cell_side_angstrom": 9.055, "positions_angstrom": {"C": [[5.626, 2.641, 7.331], [9.055, 7.002, 7.813], [3.678, 5.484, 6.066], [1.369, 5.131, 0.761], [7.32, 3.291, 5.402], [4.601, 5.739, 4.903], [7.908, 8.664, 1.827], [1.182, 4.887, 7.464], [6.255, 3.744, 8.103], [2.41, 8.512, 1.666], [3.933, 5.822, 3.632], [2.965, 2.545, 2.991], [4.6, 6.653, 0.475], [2.981, 6.801, 3.18], [3.539, 1.643, 2.223], [6.761, 8.833, 4.364], [7.741, 6.777, 5.322], [8.447, 0.728, 1.044], [4.777, 7.98, 0.032], [5.829, 4.338, 2.734], [6.7, 1.212, 4.273], [8.594, 6.295, 4.362], [1.41, 0.283, 2.358], [1.355, 6.354, 7.74], [4.532, 6.669, 6.101], [5.014, 3.029, 6.031], [6.59, 5.408, 3.47], [3.845, 2.74, 5.441], [8.907, 1.328, 5.487], [7.616, 1.992, 5.126], [5.856, 8.638, 0.483], [7.648, 8.22, 5.203], [8.89, 8.829, 5.716], [5.702, 1.776, 3.491], [6.854, 5.796, 5.909], [7.47, 4.177, 7.781], [5.721, 7.992, 3.64], [6.004, 1.057, 0.275], [5.735, 4.257, 0.328], [0.634, 1.084, 1.424], [4.922, 1.756, 8.31], [3.788, 3.198, 4.033], [0.649, 4.359, 8.777], [1.535, 7.567, 0.831], [7.057, 6.655, 0.341], [8.859, 8.411, 7.27], [6.634, 4.067, 1.504], [5.831, 6.393, 6.849], [0.849, 8.31, 4.641], [8.287, 4.773, 8.868], [0.932, 2.876, 8.836], [2.968, 0.249, 0.535], [8.167, 6.313, 8.638], [0.625, 2.843, 3.427], [3.735, 8.825, 8.617], [2.933, 1.679, 0.816], [8.718, 4.963, 2.356], [7.482, 1.429, 0.111], [1.108, 0.342, 3.743], [4.093, 0.73, 7.562], [1.494, 2.216, 1.038], [4.548, 5.203, 2.439], [3.897, 7.995, 6.025], [5.947, 3.672, 5.029], [4.694, 0.982, 2.815], [6.863, 7.79, 1.276], [1.057, 5.372, 2.257], [1.557, 6.437, 3.116], [5.861, 5.807, 0.491], [3.833, 2.574, 9.0], [8.051, 5.364, 3.475], [0.346, 4.473, 6.274], [2.031, 6.324, 0.133], [6.182, 6.987, 2.581], [2.728, 2.101, 6.0], [1.721, 3.04, 2.337], [7.876, 4.358, 6.37], [5.984, 5.184, 4.854], [3.555, 4.71, 1.403], [5.363, 3.213, 3.705], [4.422, 3.615, 0.802], [2.802, 1.217, 6.984], [3.445, 5.785, 0.238], [7.901, 4.464, 1.275], [0.718, 7.035, 4.044], [4.595, 8.698, 2.994], [4.806, 0.067, 6.433], [3.394, 7.974, 2.645], [0.653, 1.55, 4.202], [2.114, 4.389, 1.796], [5.202, 6.297, 1.765]], "H": [[7.843, 8.692, 7.553], [8.656, 8.09, 2.36], [0.261, 1.8, 6.384], [5.782, 1.507, 1.248], [0.454, 0.048, 7.813], [7.556, 2.475, 0.334], [1.969, 6.869, 7.013], [0.736, 3.673, 4.119], [3.89, 4.683, 6.744], [4.775, 3.026, 1.624], [2.152, 4.423, 7.315], [3.438, 8.161, 5.052], [0.667, 3.469, 6.038], [0.638, 7.29, 1.349], [1.806, 2.288, 5.493], [1.905, 0.738, 7.344], [3.599, 5.227, 8.37], [7.774, 1.305, 8.124], [0.655, 5.07, 5.421], [3.371, 4.23, 4.04], [2.652, 5.6, 5.749], [4.952, 0.765, 5.626], [5.586, 5.642, 7.579], [1.644, 2.686, 8.047], [8.68, 2.93, 3.001], [7.388, 0.143, 2.617], [5.308, 7.398, 4.428], [6.203, 7.259, 7.37], [5.793, 8.8, 6.748], [3.268, 3.023, 8.187], [6.469, 2.033, 6.99], [0.063, 2.343, 8.499], [1.182, 8.242, 0.07], [3.053, 8.002, 6.713]]}}, "run_times": ["melt and quenches on learned NEPs in LAMMPS, and an anneal on PET-MAD-S 1.6, 6 runs (125 to 126 atoms): 5,678 to 8,336 s each on 4 vCPUs (AMD EPYC).", "r²SCAN+rVV10 relaxation in VASP, 5 runs (125 to 126 atoms): 328 to 1,178 s each on 16 vCPUs (AMD EPYC, Intel Xeon).", "a step, with no result, 3 runs: 57 to 75 s each on 16 vCPUs (AMD EPYC).", "r²SCAN+rVV10 elastic constants in VASP, with no result: 549 s on 16 vCPUs (AMD EPYC).", "HSE06 levels in VASP, 3 runs (125 to 126 atoms): 82 to 449 s each on 16 vCPUs (AMD EPYC).", "r²SCAN optical spectrum in VASP, 3 runs (125 to 126 atoms): 252 to 403 s each on 16 vCPUs (AMD EPYC, Intel Xeon).", "r²SCAN+rVV10 elastic constants in VASP, 4 runs (126 atoms): 760 to 1,132 s each on 16 vCPUs (AMD EPYC)."]}